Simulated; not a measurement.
{"formula": "Tl2HgSnTe4", "space_group": "I-42m", "property": "relaxed structure and formation energy", "method": {"name": "r²SCAN+rVV10", "program": "our DFT code", "known_error": "On compounds with a large volume per atom in our tests, it missed measured formation enthalpies by 0.06 eV per atom and volumes by 1.7% on average. Its competing phases and elements may have used any of our builds. Put on one zero, their energies agreed within 0.13 meV per atom in nine of ten, but about one magnetic run in fifty ended in another state."}, "notes": ["A learned potential took the relaxation's first steps, and DFT finished it. No distortion of lower symmetry was looked for, except any that an order of spins or orbitals brings, so the crystal may be unstable against one.", "The values with spin–orbit coupling rest on a further run, with no atom moved. All the others leave it out. In our tests on six compounds, our DFT code and VASP differed by 0.01 eV per atom on average in the coupling's effect on the formation energy.", "The hull is built from a list of measured and predicted phases of these elements, in the same method. Most of those were relaxed by a learned potential and then loosely by DFT, which in a few left the potential's cell as it was.", "Without spin–orbit coupling, which lowers free atoms of Tl, Pb, Bi and Po, the cohesive energy is too high.", "Our list of phases has no other structure of this formula, so none was compared."], "caution": "Some of these results are doubtful; see the notes after them.", "structure": {"cell": {"a": 8.491, "c": 7.223}, "sites": [["Tl", "4c", 0, 0.5, 0], ["Hg", "2a", 0, 0, 0], ["Sn", "2b", 0, 0, 0.5], ["Te", "8i", 0.1819, 0.1819, 0.2606]], "relaxed_in": "r²SCAN+rVV10", "before_relaxation": {"source": "a measured one from the Crystallography Open Database", "space_group": "I-42m", "cell": {"a": 8.397, "c": 7.157}, "sites": [["Tl", "4c", 0, 0.5, 0], ["Hg", "2a", 0, 0, 0], ["Sn", "2b", 0, 0, 0.5], ["Te", "8i", 0.1826, 0.1826, 0.2594]]}}, "values": {"formation_energy_eV_per_atom": -0.294, "energy_above_hull_meV_per_atom": 0, "cohesive_energy_eV_per_atom": 2.66, "band_gap_eV": 0.22, "gap_is_direct": false, "least_direct_gap_eV": 0.62, "density_g_per_cm3": 7.9, "volume_Å3_per_atom": 32.55, "magnetic_order": "none", "formation_energy_with_spin_orbit_eV_per_atom": -0.262, "band_gap_with_spin_orbit_eV": 0.16, "least_direct_gap_with_spin_orbit_eV": 0.49, "dimensions_of_bonding": 3, "is_polar": false, "nearest_neighbours_Å": {"Sn–Te": 2.79, "Hg–Te": 2.88, "Tl–Te": 3.56}, "neighbours": {"Tl": "8 Te (4 at 3.56 and 4 at 3.64 Å) and 2 Tl at 3.61 Å", "Hg": "4 Te at 2.88 Å [HgTe₄ tetrahedron, angles 98 to 115°]", "Sn": "4 Te at 2.79 Å [SnTe₄ tetrahedron, angles 103 to 113°]", "Te": "1 Sn at 2.79 Å, 1 Hg at 2.88 Å (Sn–Te–Hg 79°) and 4 Tl (2 at 3.56 and 2 at 3.64 Å)"}, "shortest_distances_of_other_pairs_Å": {"Hg–Sn": 3.61}, "lowest_mixture_of_other_formulas": [{"formula": "Tl2SnTe3", "space_group": "Pnma", "share_of_atoms": 0.75, "formation_energy_eV_per_atom": -0.316, "structure_is_from": "the Materials Project"}, {"formula": "HgTe", "space_group": "F-43m", "share_of_atoms": 0.25, "formation_energy_eV_per_atom": -0.161, "structure_is_from": "the Materials Project"}], "energy_above_that_mixture_meV_per_atom": -17}, "measured": ["Measured at 175 K: a = 8.397 Å and c = 7.157 Å (McGuire et al., Chemistry of Materials, 2005; COD 4000660). The relaxed volume is 3.2% larger. In the measured cell, the relaxed fractional coordinates put every atom within 0.02 Å of its measured place.", "Measured: volume 31.54 Å³/atom (175 K, diffraction)."], "notes_on_the_results": {"notes": ["With a gap as narrow as this crystal's, r²SCAN+rVV10 can put the wrong valley lowest, as it does in Ge.", "Through its 8 Te, Tl shares faces with 2 Tl, edges with 4 Tl, 2 Hg and 2 Sn, and corners with 8 Tl, 4 Hg and 4 Sn. Through its 4 Te, Hg shares edges with 4 Tl and 2 Sn, and corners with 8 Tl. Through its 4 Te, Sn shares edges with 4 Tl and 2 Hg, and corners with 8 Tl.", "The formation energy is relative to hcp Tl, solid Hg, grey Sn and trigonal Te.", "The relaxed crystal is itself among the listed phases, one from the Materials Project, and the Materials Project or the COD lists a sample in its space group.", "No moments survive from a start with parallel spins.", "The band gap is indirect, from the zone-boundary point k = (1, 0, 0) to a point near k = (0.5, 0.5, 0.27). The least direct gap lies at a point near k = (0, 0, 0.85). Here k is in the reciprocal axes of the conventional cell.", "Spin–orbit coupling changes the gap by at most a third, and on average narrows the direct gaps by under a third of the least one, so the bands are taken not to be inverted by it.", "In r²SCAN+rVV10, a gap as narrow as this crystal's is often half the real one, or less."]}, "run_times": {"relaxation_and_ground_state": ["Our DFT code, r²SCAN+rVV10 single point, 3 runs (8 atoms): from 6 s (45 k-points) to 32 s (6×6×6 k-mesh) on 4 vCPUs, summing to 47 s.", "Our DFT code, r²SCAN+rVV10 relaxation (8 atoms, 4×4×4 k-mesh, 6 steps): 10 s on 16 vCPUs (AMD EPYC).", "Our DFT code, r²SCAN+rVV10 relaxation (8 atoms, 144 k-points, 4 steps): 29 s on 4 vCPUs (Intel Xeon 6975P-C).", "Our DFT code, r²SCAN+rVV10 single point with band energies, 4 runs (8 atoms, 5×5×5 k-mesh): from 9 s (bands at 10 k-points) to 42 s (bands at 15 k-points) on 4 vCPUs, summing to 93 s.", "Our DFT code, r²SCAN+rVV10+SOC single point with band energies (8 atoms, 45 k-points, bands at 12 k-points): 8 s on 16 vCPUs (AMD EPYC).", "Our DFT code, r²SCAN+rVV10+SOC single point with band energies (8 atoms, 45 k-points, with a search for the band edges over many further k-points): 4 s on one H100 GPU.", "Together these used 16 vCPU-minutes and 4 s of an H100."]}}